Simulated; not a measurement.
{"formula": "BiSbSe3", "space_group": "Pnma", "property": "point defect", "of": {"defect": "Sn on Bi's site"}, "method": {"name": "DD-RSH-CAM supercell at one k-point, with the atoms held where r²SCAN+rVV10 left them after a search in PBEsol, and corrected for its size", "program": "VASP 6.6.1, with our DFT code for the band gap and the permittivities, and pydefect 0.10.1 for the correction", "known_error": "Seventeen donors' levels were 0.19 eV from measured ones on average, but the six deeper than 0.1 eV were 0.4 off and the worst 1.7."}, "notes": ["Charges from +1 to −1 were calculated, in a supercell of 60 atoms whose images lie 11.6 Å apart. There, at one mean-value k-point, away from Γ, VASP relaxed nine defect structures with PBEsol, and then, with r²SCAN+rVV10, the best at each charge that the defect held. A relaxation stops, often at its first step in the second functional, once it is predicted to gain under 4 meV more in the first or 8 meV in the second, and that gain is counted. One that runs out of steps may have up to 50 meV left. The size correction (after Kumagai and Oba) uses a static permittivity of 16 to 128 by axis.", "Only the nearest neighbours are listed, so longer bonds may be left out.", "The remaining notes are on the crystal's structure and ground state.", "The ground state's band edges weren't searched for again with spin–orbit coupling, so its gap with that may be too wide. The ground state's two gaps alone don't show whether spin–orbit coupling has inverted the bands.", "Without spin–orbit coupling, the gap in r²SCAN+rVV10 of a compound of Pb, Bi or Po can be far wider than the real one, as it is in PbTe and Bi₂Te₃.", "With spin–orbit coupling a gap in r²SCAN+rVV10 is usually too narrow, unless the bands are inverted, so it needn't be nearer the real one than the gap without."], "structure": {"cell": {"a": 11.902, "b": 4.065, "c": 11.578}, "sites": [["Bi", "4c", 0.0098, 0.25, 0.1671], ["Sb", "4c", 0.3517, 0.25, 0.9546], ["Se", "4c", 0.0543, 0.25, 0.6293], ["Se", "4c", 0.2105, 0.25, 0.3049], ["Se", "4c", 0.3728, 0.25, 0.5556]], "relaxed_in": "r²SCAN+rVV10", "starting_structure": "a calculated one from the Materials Project"}, "values": {"host_band_gap_eV": 1.27, "stable_charges": [1, -1], "further_charges_may_be_stable": true, "transition_levels": [{"charges": "+1/-1", "above_valence_band_eV": 0.47, "below_conduction_band_eV": 0.8}]}, "ground_state": {"method": "r²SCAN+rVV10", "program": "our DFT code", "energy_above_hull_meV_per_atom": 5, "magnetic_order": "none"}, "notes_on_the_results": {"notes": ["VASP then ran DD-RSH-CAM on three of the defect's structures and on the perfect cell, with the atoms held. Those are the states that were stable in r²SCAN or might become so, and the hybrid hasn't tested any other charge. The valence-band top is the perfect cell's highest level, moved by r²SCAN's step from its k-point to the true top, and the gap of 1.3 eV is DD-RSH-CAM's by our DFT code. These values leave out spin–orbit coupling, which narrows the ground state's gap by 0.29 eV. DD-RSH-CAM's share of exact exchange falls from 100% at short range to 7% at long range, which is the inverse of the crystal's electronic permittivity, and is half way between at 0.4 Å.", "As the Fermi level rises through the gap, the defect's charge goes from +1 to −1. (+1/−1) lies 0.47 eV above the valence-band top and 0.80 eV below the conduction-band bottom. It takes more than one electron at once, but there the charge 0 lies 0.01 eV higher, so near that a negative U isn't shown.", "Counting from the valence-band top, the study from r²SCAN+rVV10's energies, in HSE06's gap of 1.3 eV, has (+1/−1) at 0.49 eV. That puts (+1/−1) 0.84 eV below HSE06's conduction-band bottom.", "At a charge of −1, it has 6 Se at 2.80 to 3.27 Å, where Bi had 6 Se at 2.78 to 3.20 Å. At a charge of +1, it has 6 Se at 2.66 to 3.10 Å, where Bi had 6 Se at 2.78 to 3.20 Å, and lies 0.3 Å off the site."]}, "run_times": {"this_property": ["Our DFT code, r²SCAN DFPT permittivity and Born charges with their ground state (20 atoms, 40 k-points, further k-points of its own for the field's response): 8 s on one H100 GPU.", "Our DFT code, RPA@r²SCAN dielectric matrix at one q-point with its ground state (20 atoms, 2 k-points, 2,337 empty bands, 100 eV screening cutoff): 74 s on 16 vCPUs (AMD EPYC).", "Our DFT code, DD-RSH-CAM single point (20 atoms, 32 k-points): 4.2 min on 32 vCPUs (AMD EPYC).", "Our DFT code, DD-RSH-CAM's screened stand-in single point with band energies (20 atoms, 32 k-points, bands at 3 k-points): 5.6 min on 32 vCPUs (AMD EPYC).", "Our DFT code, r²SCAN single point (20 atoms, 20 k-points): 20 s on 4 vCPUs (Intel Xeon 6975P-C).", "Our DFT code, r²SCAN single point (20 atoms, 84 k-points): 15 s on 16 vCPUs (AMD EPYC).", "Our DFT code, r²SCAN single point with band energies, 3 runs (20 atoms, 20 k-points): from 13 s (bands at 22 k-points) to 21 s (bands at 54 k-points) on 16 vCPUs (AMD EPYC), summing to 50 s.", "Our DFT code, r²SCAN single point with band energies, 3 runs (20 atoms): from 18 s (20 k-points, bands at 10 k-points) to 28 s (32 k-points, bands at 4 k-points) on 4 vCPUs, summing to 72 s.", "Our DFT code, HSE06 single point with band energies (20 atoms, 32 k-points, bands at 3 k-points): 4.4 min on 32 vCPUs (AMD EPYC).", "Our DFT code, r²SCAN DFPT Γ-point phonons, permittivity and Born charges with their ground state (20 atoms, 40 k-points, further k-points of its own for the field's response): 49 min on 4 vCPUs (AMD EPYC 7R43).", "pydefect, finite-size charge corrections, 10 runs: 3 to 4 s each on 4 vCPUs (AMD EPYC), summing to 31 s.", "Its runs, timed or not, include those on the perfect crystal, and the semilocal search for the defect's structures."]}}